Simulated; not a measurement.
{"title": "Sn in place of Al, by its depth in AlN(10-10)", "sort": "surface segregation", "process": "epitaxy on AlN from the vapour, or its doping, pretreatment or contamination", "equation": "Sn (deep) + Al (shallow) → Sn (shallow) + Al (deep)", "surface": "AlN(10-10): the unreconstructed m-plane. It is clean.", "series": [{"series": "surface segregation, as the dopant changes (its sublattice: cation sites; crystal: AlN; face: (10-10); cover: none)", "what_changes": "the dopant", "here": "Sn"}, {"series": "surface segregation, as the crystal changes (dopant: Sn; its sublattice: cation sites; face: (10-10); cover: none)", "what_changes": "the crystal", "here": "AlN"}, {"series": "surface segregation, as the face changes (dopant: Sn; its sublattice: cation sites; crystal: AlN; cover: none)", "what_changes": "the face", "here": "(10-10)"}], "method": {"slab": "The slab has 10 atomic layers, and was built at the bulk's r²SCAN+rVV10 lattice constants. Its lowest two layers are held, as is the underside's ending of H. The top's reconstruction and cover were chosen, and weren't tested against others. The dopant was relaxed from the lattice's sites, and from those with four neighbours in the lattice also with one bond stretched. No other form, such as an interstitial, was searched for. For this record DFT relaxed all but the 48 held atoms of the slab's 176 (Al₇₉SnN₈₀H₁₆), in a periodic cell of 12.42 by 9.95 Å at 90° (1.23 nm²) that is 25 Å high.", "dft": "Plane-wave PAW DFT in our DFT code, with a cutoff of 510 eV (around which the plane waves fade out), a 2×2 mesh of k-points shifted from Γ by 0.5 and 0.5 of a step, Gaussian smearing of 0.02 eV and a dipole correction. Structures were converged on r²SCAN+rVV10's own forces, to 0.03 eV/Å unless a doubt says otherwise, by our optimiser, in which a learned potential only chooses the next point. Each energy is then a single point with a search for lower electronic states, magnetic ones included. The values in HSE06-D3(BJ), rev-vdW-DF2 and RPBE are such single points on r²SCAN+rVV10's structures, and not those methods' own minima or saddles. RPBE has no dispersion term, so can put a state that dispersion binds, as it does a large adsorbed molecule, far too high.", "search": "Each slab was relaxed by DFT from the built lattice, with no search for rebuilt forms, so a lower form may exist."}, "known_errors": ["This sort of step missed our check against measurements. Against 6 measured segregation enthalpies on Si(001) and Ge(001), r²SCAN+rVV10 was off by 0.29 eV on average (53% of their mean size), and too low in 4. On the same structures the error was 0.30 eV (53%) in HSE06-D3(BJ), 0.26 eV (47%) in rev-vdW-DF2, 0.28 eV (51%) in RPBE. Of 9 differences over 0.3 eV between those cases, r²SCAN+rVV10 had the right sign in 8, and was off by 0.39 eV (72%) on average. The references are all one laboratory's, from growth that may not have reached equilibrium, and no compound was checked.", "On our structures, mostly of non-metals, VASP's single points repeated 133 of r²SCAN+rVV10's barriers to 0.008 eV on average (1% of their mean size), and 159 reaction energies to 0.012 eV (1%). A finer k-mesh moved such values by under 0.01 eV on average (under 1%), and by 0.17 eV at most.", "Segregation energies can depend more on the k-mesh than that average, where the dopant gives a carrier. A dopant can also give its carrier to the surface's own states, and its energy then needn't have levelled off by the deep reference's layer.", "Energies are electronic ones, extrapolated to no smearing, with no zero-point, thermal or entropy terms and no spin–orbit coupling. They hold for this slab and coverage, and the slab's size wasn't varied for this case."], "doubts": ["Some of these results are doubtful; see the notes after them."], "values": [{"quantity": "segregation energy to the top atomic layer", "definition": "The neutral slab's energy with the Sn atom there, less that with it in the sixth atomic layer, so it's negative where the shallower site is favoured. There is one Sn atom to 123 Å² of the face, so neither state is the dilute bulk's.", "eV": {"r²SCAN+rVV10": -2.77, "HSE06-D3(BJ)": -2.76, "rev-vdW-DF2": -2.76, "RPBE": -2.81}, "agreement": "The slab's 3 methods with dispersion agree on the sign, and span 0.01 eV, or 0% of r²SCAN+rVV10's value. RPBE, without dispersion, has the same sign as r²SCAN+rVV10."}, {"quantity": "segregation energy to the second atomic layer", "definition": "As for the value before, at this site.", "eV": {"r²SCAN+rVV10": -1.0, "HSE06-D3(BJ)": -1.05, "rev-vdW-DF2": -0.95, "RPBE": -1.03}, "agreement": "The slab's 3 methods with dispersion agree on the sign, and span 0.10 eV, or 10% of r²SCAN+rVV10's value. RPBE, without dispersion, has the same sign as r²SCAN+rVV10."}, {"quantity": "segregation energy to the third atomic layer", "definition": "As for the value before, at this site.", "eV": {"r²SCAN+rVV10": -0.44, "HSE06-D3(BJ)": -0.4, "rev-vdW-DF2": -0.47, "RPBE": -0.45}, "agreement": "The slab's 3 methods with dispersion agree on the sign, and span 0.07 eV, or 16% of r²SCAN+rVV10's value. RPBE, without dispersion, has the same sign as r²SCAN+rVV10."}, {"quantity": "segregation energy to the fourth atomic layer", "definition": "As for the value before, at this site.", "eV": {"r²SCAN+rVV10": -0.4, "HSE06-D3(BJ)": -0.43, "rev-vdW-DF2": -0.37, "RPBE": -0.37}, "agreement": "The slab's 3 methods with dispersion agree on the sign, and span 0.06 eV, or 15% of r²SCAN+rVV10's value. RPBE, without dispersion, has the same sign as r²SCAN+rVV10."}], "states": {"about": "All of these are r²SCAN+rVV10's, unless a key names another method. An atom's number is its place in the cell, and a bonded neighbour is any atom within about 1.3 times the sum of the covalent radii, which at a saddle can be a mere contact. Atoms' moments are Hirshfeld's. A slab's gap and edges are those of the whole thin slab at its k-points, surface states and underside included, so they aren't the material's own. Those points omit Γ, so they can overstate even the slab's gap, and serve only to compare states. The dipole is the whole cell's, and is positive where its positive end is on top.", "each": [{"state": "Sn in the top atomic layer", "formula": "Al₇₉SnN₈₀H₁₆", "forms_relaxed_by_dft": 1, "bonded_neighbours_Å": {"Sn2": "N6 2.03, N22 2.13, N23 2.13"}, "bader_charges_e": {"Sn2": 1.47}, "moments_muB": {"cell": 1.0, "Sn2": 0.47, "N6": 0.21}, "gap_eV": {"r²SCAN+rVV10": 1.13, "HSE06-D3(BJ)": 1.74}, "band_edges_from_the_vacuum_eV": {"r²SCAN+rVV10": {"highest_filled": -5.44, "lowest_empty": -4.31}, "HSE06-D3(BJ)": {"highest_filled": -5.77, "lowest_empty": -4.03}}, "dipole_e_Å": 0.97, "positions_Å": "Sn2 4.66 2.48 19.51; N6 4.66 4.47 19.10; N22 3.06 1.84 18.26; N23 6.25 1.84 18.26"}, {"state": "Sn in the second atomic layer", "formula": "Al₇₉SnN₈₀H₁₆", "forms_relaxed_by_dft": 2, "bonded_neighbours_Å": {"Sn18": "N14 1.99, N13 2.00, N22 2.06, N46 2.15"}, "bader_charges_e": {"Sn18": 2.05}, "moments_muB": {"cell": 1.0, "Al2": 0.54}, "gap_eV": {"r²SCAN+rVV10": 1.05, "HSE06-D3(BJ)": 1.4}, "band_edges_from_the_vacuum_eV": {"r²SCAN+rVV10": {"highest_filled": -3.83, "lowest_empty": -2.78}, "HSE06-D3(BJ)": {"highest_filled": -3.94, "lowest_empty": -2.54}}, "dipole_e_Å": 0.73, "positions_Å": "N13 1.43 -0.76 19.25; N14 4.80 -0.84 19.23; Sn18 3.14 -0.05 18.49; N22 3.11 2.00 18.29; N46 3.11 -0.62 16.42"}, {"state": "Sn in the third atomic layer", "formula": "Al₇₉SnN₈₀H₁₆", "forms_relaxed_by_dft": 2, "bonded_neighbours_Å": {"Sn34": "N53 2.04, N54 2.04, N38 2.05, N22 2.06"}, "bader_charges_e": {"Sn34": 2.0}, "moments_muB": {"cell": 1.0, "Al1": 0.31, "Al2": 0.29}, "gap_eV": {"r²SCAN+rVV10": 0.68, "HSE06-D3(BJ)": 0.95}, "band_edges_from_the_vacuum_eV": {"r²SCAN+rVV10": {"highest_filled": -3.76, "lowest_empty": -3.08}, "HSE06-D3(BJ)": {"highest_filled": -3.72, "lowest_empty": -2.77}}, "dipole_e_Å": 0.61, "positions_Å": "N22 3.10 1.80 18.49; Sn34 3.10 2.46 16.54; N38 3.10 4.50 16.45; N53 1.45 1.83 15.51; N54 4.76 1.83 15.51"}, {"state": "Sn in the fourth atomic layer", "formula": "Al₇₉SnN₈₀H₁₆", "forms_relaxed_by_dft": 2, "bonded_neighbours_Å": {"Sn50": "N46 2.01, N47 2.01, N54 2.05, N78 2.06"}, "bader_charges_e": {"Sn50": 2.04}, "moments_muB": {"cell": 1.0, "Al2": 0.52}, "gap_eV": {"r²SCAN+rVV10": 0.84, "HSE06-D3(BJ)": 1.16}, "band_edges_from_the_vacuum_eV": {"r²SCAN+rVV10": {"highest_filled": -3.62, "lowest_empty": -2.78}, "HSE06-D3(BJ)": {"highest_filled": -3.69, "lowest_empty": -2.53}}, "dipole_e_Å": 0.45, "positions_Å": "N46 2.98 -0.67 16.55; N47 6.34 -0.67 16.55; Sn50 4.66 -0.04 15.63; N54 4.66 2.01 15.57; N78 4.66 -0.65 13.67"}, {"state": "Sn in the sixth atomic layer", "formula": "Al₇₉SnN₈₀H₁₆", "forms_relaxed_by_dft": 2, "bonded_neighbours_Å": {"Sn82": "N77 2.02, N78 2.02, N110 2.04, N86 2.05"}, "bader_charges_e": {"Sn82": 2.05}, "moments_muB": {"cell": 1.0, "Al1": 0.34, "Al2": 0.28}, "gap_eV": {"r²SCAN+rVV10": 0.79, "HSE06-D3(BJ)": 1.1}, "band_edges_from_the_vacuum_eV": {"r²SCAN+rVV10": {"highest_filled": -3.63, "lowest_empty": -2.84}, "HSE06-D3(BJ)": {"highest_filled": -3.64, "lowest_empty": -2.54}}, "dipole_e_Å": 0.13, "positions_Å": "N77 1.43 -0.66 13.86; N78 4.78 -0.66 13.86; Sn82 3.10 -0.03 12.93; N86 3.10 2.02 12.88; N110 3.10 -0.65 10.98"}]}, "notes_on_the_results": {"doubts": ["In the deep reference the dopant's carrier lies mostly on atoms of the surface. So that is no neutral dopant in the bulk, and each value depends on the reference's depth, through the two charges' attraction."]}, "run_times": ["r²SCAN+rVV10 relaxation in our DFT code, with the learned potential PET-MAD choosing the steps, 9 runs (176 atoms): 395 to 2,419 s each on 16 vCPUs (AMD EPYC, Intel Xeon).", "r²SCAN+rVV10 single point in our DFT code, with a search for lower electronic states, 9 runs (176 atoms): 161 to 528 s each on 16 vCPUs (AMD EPYC, AMD EPYC 9755, Intel Xeon, Intel Xeon 6975P-C, Intel Xeon Platinum 8259CL).", "rev-vdW-DF2 single point in our DFT code, with a search for lower electronic states, 5 runs (176 atoms): 160 to 294 s each on 16 vCPUs (AMD EPYC, Intel Xeon 6975P-C, Intel Xeon Platinum 8488C).", "RPBE single point in our DFT code, with a search for lower electronic states, 5 runs (176 atoms): 138 to 278 s each on 16 vCPUs (AMD EPYC, AMD EPYC 9755, Intel Xeon, Intel Xeon 6975P-C).", "HSE06-D3(BJ) single point in our DFT code, with a search for lower electronic states, 5 runs (176 atoms): 21 to 24 s each on one H100."]}